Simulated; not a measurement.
{"formula": "Y4Au3Sn", "space_group": "Pmm2", "property": "plasma frequency and Fermi velocity", "method": {"name": "r²SCAN", "program": "The DFT code and BoltzTraP2 26.3.1", "known_error": "In our tests on 28 metals, its plasma frequencies missed the measured ones by 13% in the median and were mostly too high, most of all in the magnets Fe and FeSn, at 1.7 and 2.6 times the measured."}, "notes": ["BoltzTraP2 interpolated the bands from 195 irreducible k-points. The sums over the Fermi surface are at 300 K, without spin–orbit coupling. The plasma frequency is Drude's, unscreened. All electrons are taken to have one mean free path λ, which isn't calculated. Correlations that make electrons heavier are left out."], "structure": {"cell": {"a": 3.912, "b": 4.56, "c": 11.149}, "sites": [["Y", "1a", 0, 0, 0], ["Y", "1b", 0, 0.5, 0.296], ["Y", "1c", 0.5, 0, 0.5098], ["Y", "1d", 0.5, 0.5, 0.7764], ["Au", "1a", 0, 0, 0.7332], ["Au", "1b", 0, 0.5, 0.5614], ["Au", "1c", 0.5, 0, 0.2391], ["Sn", "1d", 0.5, 0.5, 0.0653]], "relaxed_in": "r²SCAN", "starting_structure": "a calculated one from the Alexandria database"}, "values": {"plasma_frequency_eV": 3.0, "rms_fermi_velocity_1e5_m_per_s": 3.72, "resistivity_times_mean_free_path_1e-16_ohm_m2": 22.5, "lowest_plasma_frequency_eV": 1.26, "highest_plasma_frequency_eV": 4.43, "resistivity_times_mean_free_path_along_best_axis_1e-16_ohm_m2": 11.1, "resistivity_times_mean_free_path_along_worst_axis_1e-16_ohm_m2": 86.0}, "ground_state": {"method": "r²SCAN", "program": "dft", "energy_above_hull_meV_per_atom": 33, "magnetic_order": "none"}, "notes_on_the_results": {"notes": ["The plasma frequency is 4.43 eV along a, 2.41 along b and 1.26 along c, with a root mean square of 3.00. On their own k-mesh, these sums have 0.62 states per eV and atom at the Fermi level.", "The resistivity times λ is 11.1 × 10⁻¹⁶ Ω m² along a, 31.4 along b and 86.0 along c, with a harmonic mean of 22.5."]}, "run_times": {"this_property": ["r²SCAN single point with band energies (8 atoms, 240 k-points, bands at 80 k-points): 33 s on 4 vCPUs (AMD EPYC).", "r²SCAN single point with band energies, 2 runs (8 atoms, 240 k-points): 12 s (bands at 195 k-points) and 31 s (bands at 320 k-points) on 16 vCPUs (AMD EPYC).", "BoltzTraP2, band interpolation and Boltzmann transport, 2 runs (8 atoms, 7 bands): 3 s (80 irreducible k-points) and 5 s (195 irreducible k-points) on 4 vCPUs (AMD EPYC).", "Together these used 14 vCPU-minutes."]}}